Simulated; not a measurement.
{"formula": "Rb2K3TcO6", "space_group": "C2/m", "property": "refractive index and optical absorption", "method": {"name": "r²SCAN by independent particles, moved to HSE06's gap, without excitons, local fields, phonons or spin–orbit coupling", "program": "dft", "known_error": "In our tests on 54 crystals with direct gaps over 1.2 eV, it missed the refractive index measured below the gap by 3% on average, while Abbe numbers were about a quarter too high, and absorption near the edge was often only half the measured."}, "notes": ["The onsets share the error of HSE06's gap. In our tests on 25 oxides of early transition metals to which it gave 2 to 4 eV, HSE06 missed the measured gap, mostly an edge of absorption, by 0.4 eV on average, and was usually too wide.", "Coordinates of k are in the reciprocal axes of the conventional cell.", "The remaining notes are on the crystal's structure and ground state.", "The gap in r²SCAN is typically 20 to 30% too narrow, by our tests."], "values": {"refractive_index_at_long_wavelengths": 2.06, "electronic_permittivity": 4.24, "refractive_index_at_589_nm": 2.22, "refractive_index_at_589_nm_by_polarisation": {"along b": 2.2, "at 7° from a": 2.21, "nearly perpendicular to the ab plane": 2.25}, "birefringence_at_long_wavelengths": 0.037, "birefringence_at_589_nm": 0.052, "abbe_number": 7.4, "onset_of_direct_absorption_at_1_per_μm_eV": 3.11, "onset_above_band_gap_eV": 0.27, "onset_of_direct_absorption_at_10_per_μm_eV": 3.45, "direct_absorption_at_589_nm_per_μm": 0, "efficiency_of_an_ideal_solar_cell_0.5_μm_thick_by_direct_absorption_percent": 3.4}, "structure": {"cell": {"a": 6.336, "b": 10.978, "c": 6.378, "beta": 111.7}, "sites": [["Rb", "4g", 0, 0.3267, 0], ["K", "2a", 0, 0, 0], ["K", "4h", 0, 0.1665, 0.5], ["Tc", "2d", 0, 0.5, 0.5], ["O", "4i", 0.3211, 0, 0.6805], ["O", "8j", 0.1904, 0.3777, 0.6877]], "relaxed_in": "r²SCAN", "starting_structure": "a calculated one from the Open Quantum Materials Database"}, "ground_state": {"method": "r²SCAN", "program": "dft", "energy_above_hull_meV_per_atom": 0, "magnetic_order": "none"}, "notes_on_the_results": {"notes": ["Every transition is moved up by 0.92 eV, which makes the least direct gap 2.87 eV, as in HSE06. The band gap in HSE06 is 2.84 eV, and without phonons nothing is absorbed between the two.", "The transition across r²SCAN's least direct gap, at the zone-boundary point k = (0, 1, 0), is forbidden or nearly so: its Kane energy 2|p|²/m is under 0.01 eV. No transition at that point up to 3.0 eV higher has a mean Kane energy of 1 eV.", "The polarisations' onsets lie close together: their spread, from where one reaches 1 per μm to where all do, is 0.05 eV.", "Up to 10 eV, the mean ε₂, smoothed by 0.1 eV, has peaks of 13 at 3.8 eV, 3.6 at 5.2 eV, 3.5 at 7.7 eV and 4.1 at 9.0 eV.", "Sunlight (AM1.5G) offers 2.8 mA/cm² above the band gap of 2.84 eV, of which a film 500 nm thick on a mirror, with no reflection at its front, absorbs 1.5. With only the radiative loss of a perfect absorber with that gap, a film's efficiency would be 3.4%."]}, "run_times": {"this_property": ["HSE06 single point with band energies (12 atoms, 60 k-points, bands at 6 k-points): 31 s on 16 vCPUs (Intel Xeon).", "r²SCAN single point with independent-particle optics (12 atoms, 100 k-points, 95 bands, k·p interpolation between the k-points): 89 s on 4 vCPUs (Intel Xeon).", "r²SCAN single point with independent-particle optics (12 atoms, 100 k-points, 1 k-point for the optics, 24 empty bands): 34 s on 4 vCPUs (Intel Xeon).", "Together these used 16 vCPU-minutes."]}}